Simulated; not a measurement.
{"formula": "La5O2NS4", "space_group": "C2/m", "property": "point defect", "of": {"defect": "O on S's site", "site": ["S", "4i", 0.3424, 0, 0.7567]}, "method": {"name": "HSE06 supercell at one k-point, with the atoms held where r²SCAN left them after a search in PBEsol, and corrected for its size", "program": "VASP 6.6.1, with our DFT code for the band gap and the permittivities, and pydefect 0.10.1 for the correction", "known_error": "This sort of defect wasn't checked systematically, but donors' levels deeper than 0.1 eV were 0.3 eV from measured ones on average, and anion vacancies' 0.5 eV."}, "notes": ["An electron that might trap itself beside it wasn't sought. Only the nearest neighbours are listed, so longer bonds may be left out.", "The remaining notes are on the crystal's structure and ground state.", "The gap in r²SCAN is typically 20 to 30% too narrow, by our tests."], "caution": "Some of these results are doubtful; see the notes after them.", "structure": {"cell": {"a": 15.784, "b": 4.097, "c": 16.79, "beta": 101.04}, "sites": [["La", "4i", 0.0165, 0, 0.1673], ["La", "4i", 0.0778, 0, 0.5933], ["La", "4i", 0.2667, 0, 0.2064], ["La", "4i", 0.3592, 0, 0.5859], ["La", "4i", 0.3756, 0, 0.9755], ["O", "4i", 0.1379, 0, 0.0964], ["O", "4i", 0.4966, 0, 0.0857], ["N", "4i", 0.0728, 0, 0.4504], ["S", "4i", 0.1785, 0, 0.9005], ["S", "4i", 0.2869, 0, 0.4058], ["S", "4i", 0.3424, 0, 0.7567], ["S", "4i", 0.453, 0, 0.2836]], "relaxed_in": "r²SCAN", "starting_structure": "a calculated one from the Materials Project"}, "values": {"host_band_gap_eV": 2.27, "stable_charges": null, "transition_levels": [{"charges": "+1/0", "above_valence_band_eV": null, "below_conduction_band_eV": null}]}, "ground_state": {"method": "r²SCAN", "program": "our DFT code", "energy_above_hull_meV_per_atom": 3, "magnetic_order": "none"}, "notes_on_the_results": {"notes": ["Charges from +2 to −2 were calculated, in a supercell of 72 atoms whose images lie 10.0 Å apart. There, at one mean-value k-point, away from Γ, VASP relaxed 16 defect structures with PBEsol, and then, with r²SCAN, the best at each charge that the defect held. A relaxation stops, often at its first step in the second functional, once it is predicted to gain under 4 meV more in the first or 8 meV in the second, and that gain is counted. One that runs out of steps may have up to 50 meV left. The size correction (after Kumagai and Oba) uses a static permittivity of 19 to 21 by axis. Of three sites it is on the one that is lowest at a charge of 0, by 0.62 and 0.72 eV in PBEsol. Its other charges were started only there, and on another site its levels may differ. Of the four sites that S has, only three were calculated.", "VASP then ran HSE06 on two of the defect's structures and on the perfect cell, with the atoms held. Those are the states that were stable in r²SCAN or might become so, and the hybrid hasn't tested any other charge. The valence-band top is the perfect cell's highest level, moved by r²SCAN's step from its k-point to the true top, and the gap of 2.3 eV is HSE06's by our DFT code.", "The study in r²SCAN has these doubts. At a charge of +1 no opposite charge draws the hole, and the perfect crystal may trap one about as deeply, as it did in about half of our other such cases. So that charge's energy and levels aren't settled. Whether a charge more positive than 0 is stable isn't known, since that turns on an energy that this method can't give. The hybrid ran only on its structures, so a level beside a charge of +1 isn't settled here either.", "As the Fermi level rises through the gap, the defect's charge seems to go from +1 to 0. (+1/0) isn't settled, and came out 0.18 eV above the valence-band top and 2.09 eV below the conduction-band bottom. No negative state was found to be stable in the gap.", "Counting from the valence-band top, the study from r²SCAN's energies, in the same gap, has (+1/0) at 0.16 eV. That study's energy at a charge of +1 isn't plain r²SCAN's, whose self-interaction tends to spread a carrier. The trapped hole's energy is taken from its orbital, as calculated in the same structure without that carrier. Not all of that study's levels are settled.", "At a charge of 0, it has 3 La at 2.25 to 2.92 Å and 2 O at 3.20 Å, where S had 5 La at 2.82 to 3.11 Å, 3 O at 3.18 to 3.30 Å and 1 S at 3.42 Å, and lies 0.6 Å off the site. At a charge of +1, with one unpaired electron and 82% of the atoms' spin on two N, it has 3 La at 2.27 to 2.83 Å and 2 O at 3.23 Å, where S had 5 La at 2.82 to 3.11 Å, 3 O at 3.18 to 3.30 Å and 1 S at 3.42 Å, and lies 0.6 Å off the site.", "Much of the conduction-band bottom lies on La, whose 4f levels r²SCAN misplaces, so the defect's levels are less sure than usual."]}, "run_times": {"this_property": ["Our DFT code, r²SCAN single point (24 atoms, 24 k-points): 19 s on 4 vCPUs (Intel Xeon).", "Our DFT code, HSE06 single point with band energies (24 atoms, 24 k-points, bands at 3 k-points): 4.4 min on 32 vCPUs (Intel Xeon).", "Our DFT code, r²SCAN single point with band energies (24 atoms, 40 k-points, bands at 4 k-points): 13 s on 16 vCPUs (Intel Xeon).", "Our DFT code, r²SCAN DFPT Γ-point phonons, permittivity and Born charges with their ground state (24 atoms, 40 k-points, 160-point k-mesh for the field's response in a reduced basis): 66 min on 16 vCPUs (AMD EPYC).", "pydefect, finite-size charge corrections, 20 runs: 1 to 10 s each on 4 vCPUs, summing to 52 s.", "Its runs, timed or not, include those on the perfect crystal, and the semilocal search for the defect's structures."]}}